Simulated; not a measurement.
{"series": "Guests put into the same voids of amorphous Ta₄₀W₃₅Si₂₅, in which only the guest changes", "guest": "Re", "host": "amorphous Ta₄₀W₃₅Si₂₅", "what": "One extra Re atom, put in turn into each cell's roomiest void and the roomiest that lies 4.5 Å or more from that, and the lowest way that was found out of the place in which it comes to rest. That can be the site of a host atom, which it has pushed away. These are single hops, often uphill or with neighbours moving too, and not a path across the film.", "method": "Plane-wave PAW DFT in our DFT code, in neutral cells at the host's own lattice, with a Gaussian smearing of 0.1 eV and no vibrational terms. r²SCAN relaxed the atoms to about 0.025 eV/Å, and ran climbing-image elastic bands to 0.06, at the one k-point (¼, ¼, ¼) and without the program's default test that a top has only one unstable direction. Its energies are single points with a search for lower electronic states, on a shifted 2×2×2 mesh, with a smooth cutoff centred on 510 eV, and are extrapolated to no smearing. PBEsol and RPBE have the same structures, scaled to the host's volume in that functional, with no relaxation or search of their own, so a very low barrier can come out negative. They start from r²SCAN's state, or for a foreign guest from V to Ni afresh, with a moment on it.", "search": "The learned potential PET-MAD-S 1.6 let the guest fall, up to six times, to any lower state that it found within 2 Å or behind a barrier under 0.3 eV. It then pulled it in up to 16 directions until it rested in a well 2 Å or more away, and relaxed up to six of those paths. r²SCAN ran up to four of the lowest. From r²SCAN's start, another learned potential then made bands to up to 32 points around the guest, and r²SCAN ran up to three of the lowest. Where r²SCAN met a lower start, both searches proposed again from there, for up to six rounds in all. r²SCAN's lowest band from the last start that moves the guest 1.8 Å or more is given, with any that ends in a well preferred. In 1 of the voids a like guest's result pointed to a much lower path or site, so its path, or its whole structure with this guest in its place, was tried too, with more rounds from any lower start. ", "definitions": "The solution energy is the cell's with the guest, less the host's and that of an atom of the guest's element. Where the host relaxed to a lower state once the guest was taken out, that state is the reference (host_settled_by_eV). The barrier is the path's top over its start, and the top over the element is the sum of those two. Any settling of the glass along the path counts in its top and end. An element's reference is its crystal, relaxed in each functional: hexagonal close-packed Re. A rate is (kT/h) exp(−barrier/kT), with that prefactor assumed, for a guest that is already at the start. It ignores the hop back, and so is no rate of diffusion. Neighbours lie within 0.45 Å of the sum of the two covalent radii. Charges and volumes are Bader's, and are null where the program warned of unstable basins at or beside the guest, and for Be, whose charges proved erratic. Moments are Hirshfeld's, and in a host that is otherwise no magnet a small one on the cell alone may be an artefact. atoms_near lists those within 3.6 Å of the guest, by their x, y and z from it in Å. band is at the one k-point, and gives each image's distance of the guest from its start in Å, and its energy in eV. Of the other bands, an unfinished one was usually stopped as too high, so its top is no saddle, and one to no well ends under 0.05 eV below its top. band's_warnings are the program's own codes. estimated_change_at_a_relaxed_volume_eV comes from the pressures and the bulk modulus, and isn't included in any value.", "lab_check": "This missed its check. It rests on three loose measurements of Cu's activation energy, with a mark of 25% on average. The last probably includes the energy of solution, and our mean top over the element is 58% under it. We found no value that we could use for amorphous Ta–N, Ta–Si–N, Ti–Si–N, W–N or a carbide. In 32 scored cases in metallic glasses the same barrier was on average 53% off, and too low in all. So these single hops' barriers and rates shouldn't be taken for those of long-range diffusion. No solution energy was checked.", "known_errors": "Sites differ, so in nitrides and carbides a case's mean solution energy has a standard error of about 0.24 eV (34% of its typical size), and its mean barrier one of 0.23 eV (18%). In other hosts those are 0.16 eV (26%) and 0.18 eV (16%). A missed path leaves a barrier too high, and a missed site leaves a solution energy too high and usually its barrier too low. A settling of the glass that no run exposed counts as binding, and leaves a solution energy too low. The later rounds of the search lowered the first round's top by over 0.1 eV in 161 of 791 voids. In 5% of hops the motion across the top is chiefly the host's, so the barrier of the guest's own step may differ. In 15 cases, a search twice as hard from another seed moved 90 solution energies by a mean of 0.24 eV (31% of their mean size): 22 down and 14 up by over 0.1 eV, and at worst by 2.0. It moved 88 barriers by a mean of 0.29 eV (22% of their mean size): 22 down and 24 up by over 0.1 eV, and at worst by 2.5. It moved those 15 cases' mean barriers by a mean of 0.16 eV (12% of their mean size). Going from the one k-point to the mesh moved 1309 barriers of voids and vacancies by a mean of 0.05 eV (5% of their mean size), and a 3×3×3 mesh then moved 16 voids' barriers by a mean of 0.02 eV (1% of their mean size). VASP's r²SCAN, on the same structures, differed from 23 barriers by a mean of 0.005 eV (0.5% of their mean size). The test of a top's order left 13 voids' barriers unchanged, 12 of them in metallic glasses. Three more, in trial cells of nitrides, gave no comparison, as the repeat found a lower start. No larger cell was tried.", "the_host": {"cells": "3 periodic cells with no surface, chosen from four or five for a low energy and no strong Bragg peak, though so small a cell can be partly ordered or demixed. Learned potentials quenched them from the melt (NEP89, under 1 GPa, at about 4 and 60 K/ps). The learned PET-MAD-S 1.6 annealed each briefly and kept whichever of 570 or more local disturbances, swaps of unlike atoms among them, lowered it, and r²SCAN relaxed it to about zero stress. Such a glass can still settle further, and a deposited film can be more porous, less pure or crystalline.", "atoms_in_a_cell": {"Si": 25, "Ta": 40, "W": 35}, "in_r²SCAN_without_spin": {"density_g_cm3": 14.7, "one_cell's_rough_bulk_modulus_GPa": 240, "states_at_the_Fermi_level_per_eV_and_atom": 0.52, "mean_Bader_charges_e": {"Si": -0.92, "Ta": 0.78, "W": -0.23}}}, "over_the_voids": {"solution_energy_eV": {"count": 6, "mean": {"r²SCAN": 0.75, "PBEsol": 0.78, "RPBE": 0.78}, "r²SCAN's_range": [0.42, 1.27], "r²SCAN's_standard_error": 0.12, "methods'_agreement_beyond_0.05_eV": {"on_each_member's_sign": {"agree": 6, "disagree": 0}, "on_each_pair's_order": {"agree": 12, "disagree": 1, "too_close_to_tell": 2}}}, "barrier_eV": {"count": 6, "mean": {"r²SCAN": 1.24, "PBEsol": 1.18, "RPBE": 1.15}, "r²SCAN's_range": [0.59], "r²SCAN's_standard_error": 0.17, "methods'_agreement_beyond_0.05_eV": {"on_each_member's_sign": {"agree": 6, "disagree": 0}, "on_each_pair's_order": {"agree": 14, "disagree": 0, "too_close_to_tell": 1}}}, "top_over_the_element_eV": {"count": 6, "mean": {"r²SCAN": 2.0, "PBEsol": 1.97, "RPBE": 1.93}, "r²SCAN's_range": [1.21, 2.73], "r²SCAN's_standard_error": 0.23, "methods'_agreement_beyond_0.05_eV": {"on_each_member's_sign": {"agree": 6, "disagree": 0}, "on_each_pair's_order": {"agree": 15, "disagree": 0}}}}, "voids": [{"cell": 1, "doubts": ["Some of these results are doubtful; see the notes after them."], "solution_energy_eV": {"r²SCAN": 0.62, "PBEsol": 0.74, "RPBE": 0.65}, "barrier_eV": {"r²SCAN": 0.59, "PBEsol": 0.57, "RPBE": 0.66}, "top_over_the_element_eV": {"r²SCAN": 1.21, "PBEsol": 1.31, "RPBE": 1.31}, "end_over_start_eV": {"r²SCAN": 0.57, "PBEsol": 0.45, "RPBE": 0.44}, "log10_of_the_hop's_rate_per_s": {"100 °C": {"r²SCAN": 4.9, "PBEsol": 5.2, "RPBE": 3.9, "spread": 1.3}, "400 °C": {"r²SCAN": 8.7, "PBEsol": 8.9, "RPBE": 8.2, "spread": 0.7}}, "in_r²SCAN": {"start's_distance_from_the_void_Å": 0.9, "at_the_start": {"neighbours": {"Si": {"count": 3, "shortest_Å": 2.37, "mean_Å": 2.62}, "Ta": {"count": 6, "shortest_Å": 2.59, "mean_Å": 3.08}, "W": {"count": 4, "shortest_Å": 2.69, "mean_Å": 2.89}}, "charge_e": -0.99, "volume_Å³": 19.1, "moment_μB": 0.0, "atoms_near": "Si 2.11 1.07 0.09; Ta -1.45 2.13 -0.32; Si -0.31 -2.54 -0.72; W -2.33 -1.11 -0.75; Ta 2.09 -1.61 0.53; W -0.65 -0.32 -2.66; W 1.19 0.41 2.50; Si -2.48 0.25 1.34; Ta -0.60 -2.00 1.95; Ta 0.62 2.16 -2.34; W -1.08 1.82 2.56; Ta 0.89 3.10 1.28; Ta 2.73 0.16 -2.34"}, "host_atoms_displaced_over_1_Å_at_the_start": {"Si": 1, "Ta": 2}, "rise_in_the_cell's_pressure_on_insertion_GPa": 1.84, "estimated_change_at_a_relaxed_volume_eV": {"solution_energy": -0.07, "barrier": -0.03}, "at_the_top": {"neighbours": {"Si": {"count": 2, "shortest_Å": 2.44, "mean_Å": 2.52}, "Ta": {"count": 5, "shortest_Å": 2.51, "mean_Å": 2.9}, "W": {"count": 3, "shortest_Å": 2.48, "mean_Å": 2.84}}, "charge_e": -0.93, "volume_Å³": 19.7, "moment_μB": 0.0, "atoms_near": "Si -1.97 -1.40 0.27; W -2.25 1.04 0.06; Ta 2.34 0.24 0.88; Ta 1.43 -0.44 -2.13; Si 1.01 2.40 -0.11; Ta -0.61 -0.44 2.65; W -0.66 1.56 -2.20; Ta -1.91 -0.92 -2.25; W 0.80 2.01 2.42; Si 1.80 -2.68 -0.90; Ta -0.68 -3.39 -0.73"}, "moving_most_across_the_top": "the guest", "at_the_end": {"neighbours": {"Si": {"count": 3, "shortest_Å": 2.41, "mean_Å": 2.58}, "Ta": {"count": 5, "shortest_Å": 2.62, "mean_Å": 2.79}, "W": {"count": 2, "shortest_Å": 2.62, "mean_Å": 2.85}}, "charge_e": -0.95, "volume_Å³": 19.7, "moment_μB": 0.0}, "jump_Å": 2.69, "neighbours_left_behind": 8, "other_atoms_that_moved_over_1_Å": ["Si 2.0", "Ta 1.3", "Si 1.2", "Ta 1.1"], "band": [[0.0, 0.0], [0.2, 0.03], [0.7, 0.02], [0.7, 0.59], [0.8, 0.08], [1.1, 0.59], [1.3, 0.49], [2.0, 0.7], [2.7, 0.47], [2.8, 0.58], [2.7, 0.47]], "band's_warnings": ["neb_end_point"], "other_bands'_tops_eV": ["2.05 (unfinished)", "2.55 (unfinished)", "2.97 (unfinished)"], "moved_with_spin": false, "rise_in_the_cell's_pressure_from_start_to_top_GPa": 0.31}, "notes_on_the_results": {"doubts": ["The end lies under 0.05 eV below the top, on the band or in the single points, so the guest may fall straight back."]}}, {"cell": 1, "doubts": ["Some of these results are doubtful; see the notes after them."], "solution_energy_eV": {"r²SCAN": 0.42, "PBEsol": 0.53, "RPBE": 0.48}, "barrier_eV": {"r²SCAN": 1.15, "PBEsol": 1.06, "RPBE": 1.09}, "top_over_the_element_eV": {"r²SCAN": 1.56, "PBEsol": 1.58, "RPBE": 1.57}, "end_over_start_eV": {"r²SCAN": -0.9, "PBEsol": -0.89, "RPBE": -0.71}, "log10_of_the_hop's_rate_per_s": {"100 °C": {"r²SCAN": -2.6, "PBEsol": -1.4, "RPBE": -1.8, "spread": 1.2}, "400 °C": {"r²SCAN": 4.6, "PBEsol": 5.2, "RPBE": 5.0, "spread": 0.6}}, "in_r²SCAN": {"start's_distance_from_the_void_Å": 0.7, "at_the_start": {"neighbours": {"Si": {"count": 3, "shortest_Å": 2.33, "mean_Å": 2.39}, "Ta": {"count": 4, "shortest_Å": 2.49, "mean_Å": 2.81}, "W": {"count": 5, "shortest_Å": 2.8, "mean_Å": 2.99}}, "charge_e": -1.27, "volume_Å³": 18.5, "moment_μB": 0.0, "atoms_near": "Si 0.04 -1.42 1.85; Si -0.99 -1.52 -1.47; Ta 1.52 1.63 -1.11; Si -0.53 2.39 0.51; Ta -1.87 1.18 -1.57; W -2.10 0.81 1.67; W 1.93 -1.24 -1.66; Ta 2.59 -0.78 1.24; W 0.38 1.08 2.74; Ta 0.60 -2.98 -0.14; W -2.47 -1.63 0.79; W 0.01 -0.08 -3.25; Si 2.46 1.83 1.32"}, "host_atoms_displaced_over_1_Å_at_the_start": {}, "rise_in_the_cell's_pressure_on_insertion_GPa": 1.93, "estimated_change_at_a_relaxed_volume_eV": {"solution_energy": -0.08, "barrier": -0.01}, "at_the_top": {"neighbours": {"Si": {"count": 3, "shortest_Å": 2.34, "mean_Å": 2.41}, "Ta": {"count": 4, "shortest_Å": 2.52, "mean_Å": 2.84}, "W": {"count": 5, "shortest_Å": 2.86, "mean_Å": 2.97}}, "charge_e": -1.2, "volume_Å³": 18.5, "moment_μB": 0.0, "atoms_near": "Si -0.85 -1.57 -1.52; Si 0.04 -1.50 1.80; Ta 1.56 1.62 -1.13; Si -0.69 2.43 0.31; Ta -2.23 0.72 -1.52; W -2.15 0.89 1.65; Ta 2.50 -0.82 1.13; W 1.96 -1.26 -1.70; W -2.32 -1.58 0.74; W 0.38 1.06 2.68; Ta 0.60 -3.13 -0.21; W 0.01 0.03 -3.28; Si 2.53 1.83 1.26"}, "moving_most_across_the_top": "Si, 5.4 Å from the guest", "at_the_end": {"neighbours": {"Si": {"count": 3, "shortest_Å": 2.47, "mean_Å": 2.64}, "Ta": {"count": 6, "shortest_Å": 2.65, "mean_Å": 2.85}, "W": {"count": 3, "shortest_Å": 2.63, "mean_Å": 3.01}}, "charge_e": -0.92, "volume_Å³": 18.7, "moment_μB": 0.0}, "jump_Å": 2.91, "neighbours_left_behind": 7, "other_atoms_that_moved_over_1_Å": ["Ta 1.8", "Si 1.7", "Ta 1.4", "Si 1.1", "W 1.1"], "band": [[0.0, 0.0], [0.0, 0.2], [0.1, 0.52], [0.0, 1.21], [0.1, 0.74], [0.5, 0.68], [1.4, 0.61], [1.9, 0.41], [2.6, -0.08], [2.9, -0.61], [2.9, -0.83]], "other_bands'_tops_eV": ["1.91", "2.20 (unfinished)", "2.71 (unfinished)", "2.73 (unfinished)", "3.01 (unfinished)"], "moved_with_spin": false, "rise_in_the_cell's_pressure_from_start_to_top_GPa": 0.09}, "notes_on_the_results": {"doubts": ["The motion across the top is chiefly that of other atoms, so the barrier of the hopping atom's own step may differ."]}}, {"cell": 2, "solution_energy_eV": {"r²SCAN": 0.94, "PBEsol": 1.04, "RPBE": 0.95}, "barrier_eV": {"PBEsol": 1.64, "RPBE": 1.56}, "top_over_the_element_eV": {"r²SCAN": 2.73, "PBEsol": 2.68, "RPBE": 2.52}, "end_over_start_eV": {"PBEsol": 0.11, "RPBE": 0.1}, "log10_of_the_hop's_rate_per_s": {"100 °C": {"r²SCAN": -11.4, "PBEsol": -9.3, "RPBE": -8.2, "spread": 3.2}, "400 °C": {"r²SCAN": -0.3, "PBEsol": 0.9, "RPBE": 1.4, "spread": 1.7}}, "in_r²SCAN": {"start's_distance_from_the_void_Å": 0.8, "at_the_start": {"neighbours": {"Si": {"count": 2, "shortest_Å": 2.35, "mean_Å": 2.46}, "Ta": {"count": 5, "shortest_Å": 2.52, "mean_Å": 2.83}, "W": {"count": 5, "shortest_Å": 2.44, "mean_Å": 2.92}}, "charge_e": -1.27, "volume_Å³": 18.5, "moment_μB": 0.0, "atoms_near": "Si -0.74 1.10 -1.95; W -1.25 0.77 1.95; Ta 2.01 -0.05 -1.52; Si -1.73 -1.65 0.94; W 1.59 1.59 1.28; Ta 0.83 -1.25 2.29; Ta 0.46 -2.81 -0.40; Ta -1.60 -1.42 -1.93; W -0.74 2.84 0.19; Ta -2.93 1.01 -0.47; W 1.27 2.58 -1.49; W 3.23 -0.55 0.83"}, "host_atoms_displaced_over_1_Å_at_the_start": {}, "rise_in_the_cell's_pressure_on_insertion_GPa": 2.2, "estimated_change_at_a_relaxed_volume_eV": {"solution_energy": -0.1, "barrier": -0.04}, "at_the_top": {"neighbours": {"Si": {"count": 2, "shortest_Å": 2.51, "mean_Å": 2.53}, "Ta": {"count": 6, "shortest_Å": 2.51, "mean_Å": 2.88}, "W": {"count": 4, "shortest_Å": 2.58, "mean_Å": 3.18}}, "charge_e": -1.0, "volume_Å³": 20.1, "moment_μB": 0.0, "atoms_near": "Ta -0.44 -0.63 -2.39; Si 0.45 1.78 -1.71; Si -0.86 -0.67 2.32; W 0.28 1.63 1.98; Ta 1.54 -2.17 -0.63; Ta -1.85 1.99 -0.57; Ta 1.99 -0.50 2.07; Ta -2.81 -0.89 -0.72; W -2.69 0.87 1.61; Ta 2.84 0.69 -1.49; W -1.03 -3.13 -0.48; W 2.56 2.33 0.81"}, "moving_most_across_the_top": "the guest", "at_the_end": {"neighbours": {"Si": {"count": 1, "shortest_Å": 2.4, "mean_Å": 2.4}, "Ta": {"count": 7, "shortest_Å": 2.59, "mean_Å": 2.89}, "W": {"count": 3, "shortest_Å": 2.6, "mean_Å": 2.76}}, "charge_e": -1.24, "volume_Å³": 19.9, "moment_μB": 0.0}, "jump_Å": 2.3, "neighbours_left_behind": 6, "other_atoms_that_moved_over_1_Å": ["Si 2.0", "Ta 1.4"], "band": [[0.0, 0.0], [0.1, 0.32], [0.7, 1.15], [0.8, 1.35], [0.9, 1.48], [1.0, 1.48], [1.1, 1.69], [1.4, 1.86], [2.0, 0.95], [2.2, 0.35], [2.3, 0.22]], "other_bands'_tops_eV": ["1.89", "2.44 (unfinished)", "3.44 (unfinished)", "3.60 (unfinished)"], "moved_with_spin": false, "rise_in_the_cell's_pressure_from_start_to_top_GPa": 0.37}}, {"cell": 2, "solution_energy_eV": {"r²SCAN": 1.27, "PBEsol": 1.28, "RPBE": 1.21}, "barrier_eV": {"r²SCAN": 1.11, "PBEsol": 1.02, "RPBE": 0.98}, "top_over_the_element_eV": {"r²SCAN": 2.38, "PBEsol": 2.3, "RPBE": 2.19}, "end_over_start_eV": {"r²SCAN": 0.49, "PBEsol": 0.48, "RPBE": 0.44}, "log10_of_the_hop's_rate_per_s": {"100 °C": {"r²SCAN": -2.1, "PBEsol": -0.9, "RPBE": -0.4, "spread": 1.7}, "400 °C": {"r²SCAN": 4.9, "PBEsol": 5.5, "RPBE": 5.8, "spread": 0.9}}, "in_r²SCAN": {"start's_distance_from_the_void_Å": 0.4, "at_the_start": {"neighbours": {"Si": {"count": 3, "shortest_Å": 2.44, "mean_Å": 2.53}, "Ta": {"count": 6, "shortest_Å": 2.52, "mean_Å": 2.81}, "W": {"count": 1, "shortest_Å": 2.56, "mean_Å": 2.56}}, "charge_e": -1.27, "volume_Å³": 19.1, "moment_μB": 0.0, "atoms_near": "Si 1.67 -1.20 -1.31; Ta -1.57 1.21 -1.56; Si -0.61 2.31 0.88; W 2.22 1.26 0.16; Si -2.46 -0.82 -0.22; Ta -1.50 0.08 2.16; Ta 1.72 -1.04 1.74; Ta -0.30 -2.70 0.26; Ta -0.72 -1.61 -2.46; Si 0.58 2.90 -1.42; Ta 1.19 0.92 -2.94"}, "host_atoms_displaced_over_1_Å_at_the_start": {}, "rise_in_the_cell's_pressure_on_insertion_GPa": 2.45, "estimated_change_at_a_relaxed_volume_eV": {"solution_energy": -0.13, "barrier": -0.03}, "at_the_top": {"neighbours": {"Si": {"count": 3, "shortest_Å": 2.49, "mean_Å": 2.61}, "Ta": {"count": 6, "shortest_Å": 2.46, "mean_Å": 2.92}, "W": {"count": 2, "shortest_Å": 2.53, "mean_Å": 2.81}}, "charge_e": -1.05, "volume_Å³": 18.9, "moment_μB": 0.0, "atoms_near": "Ta 1.95 -1.22 0.86; Ta -2.28 0.22 0.91; Si -0.72 2.35 -0.39; W 1.70 1.37 -1.28; Si 0.70 0.32 2.52; Si 1.02 -1.01 -2.30; Ta -0.47 -2.61 -0.80; Ta -1.23 0.75 -2.54; W -0.79 -1.88 2.30; Si -2.60 -1.20 -1.40; Ta 2.79 1.42 1.28; Ta 0.30 2.94 1.87"}, "moving_most_across_the_top": "the guest", "at_the_end": {"neighbours": {"Si": {"count": 2, "shortest_Å": 2.31, "mean_Å": 2.37}, "Ta": {"count": 7, "shortest_Å": 2.48, "mean_Å": 2.84}, "W": {"count": 2, "shortest_Å": 2.77, "mean_Å": 2.97}}, "charge_e": -1.41, "volume_Å³": 19.4, "moment_μB": 0.0}, "jump_Å": 2.85, "neighbours_left_behind": 6, "other_atoms_that_moved_over_1_Å": [], "band": [[0.0, 0.0], [0.4, 0.4], [0.7, 0.74], [0.9, 0.78], [1.3], [1.8, 0.53], [1.8, 0.57], [2.0, 0.75], [2.4, 0.73], [2.6, 0.56], [2.9, 0.39]], "other_bands'_tops_eV": ["1.17", "1.73 (unfinished)", "1.84 (unfinished)", "1.84 (unfinished)"], "moved_with_spin": false, "rise_in_the_cell's_pressure_from_start_to_top_GPa": 0.29}}, {"cell": 3, "doubts": ["Some of these results are doubtful; see the notes after them."], "solution_energy_eV": {"r²SCAN": 0.59, "PBEsol": 0.5, "RPBE": 0.61}, "barrier_eV": {"r²SCAN": 1.25, "PBEsol": 1.23, "RPBE": 1.22}, "top_over_the_element_eV": {"r²SCAN": 1.84, "PBEsol": 1.73, "RPBE": 1.83}, "end_over_start_eV": {"r²SCAN": 0.35, "PBEsol": 0.48, "RPBE": 0.36}, "log10_of_the_hop's_rate_per_s": {"100 °C": {"r²SCAN": -4.0, "PBEsol": -3.7, "RPBE": -3.6, "spread": 0.4}, "400 °C": {"r²SCAN": 3.8, "PBEsol": 3.9, "RPBE": 4.0, "spread": 0.2}}, "host_settled_by_eV": {"r²SCAN": 0.33}, "in_r²SCAN": {"start's_distance_from_the_void_Å": 1.1, "at_the_start": {"neighbours": {"Si": {"count": 3, "shortest_Å": 2.64, "mean_Å": 2.69}, "Ta": {"count": 5, "shortest_Å": 2.51, "mean_Å": 2.69}, "W": {"count": 2, "shortest_Å": 2.78, "mean_Å": 2.99}}, "charge_e": -1.1, "volume_Å³": 19.8, "moment_μB": 0.0, "atoms_near": "Ta 1.34 0.97 -1.89; Ta -2.48 0.61 0.42; Ta 0.48 -1.58 2.01; Si 1.37 2.20 0.51; Si -0.83 2.48 -0.49; Ta 0.52 -2.50 -0.89; Si -1.92 -1.33 -1.45; W 2.66 -0.78 0.21; Ta -0.34 1.72 2.48; W -1.46 1.17 -2.60; Si 1.99 0.56 2.73; Si -1.55 -0.44 3.18"}, "host_atoms_displaced_over_1_Å_at_the_start": {}, "rise_in_the_cell's_pressure_on_insertion_GPa": 1.52, "estimated_change_at_a_relaxed_volume_eV": {"solution_energy": -0.07, "barrier": 0.0}, "at_the_top": {"neighbours": {"Si": {"count": 2, "shortest_Å": 2.3, "mean_Å": 2.34}, "Ta": {"count": 5, "shortest_Å": 2.48, "mean_Å": 2.83}, "W": {"count": 2, "shortest_Å": 2.65, "mean_Å": 2.71}}, "charge_e": -1.35, "volume_Å³": 20.3, "moment_μB": 0.0, "atoms_near": "Si 2.01 0.54 0.97; Si -1.57 0.98 -1.49; Ta -1.75 -1.48 0.94; Ta 2.02 -0.71 -1.48; W -1.89 1.54 1.05; W -0.75 -1.21 -2.36; Ta 1.17 2.27 -1.43; Ta 0.20 0.06 2.92; Ta 0.56 2.73 1.61"}, "moving_most_across_the_top": "the guest", "at_the_end": {"neighbours": {"Si": {"count": 2, "shortest_Å": 2.38, "mean_Å": 2.43}, "Ta": {"count": 6, "shortest_Å": 2.57, "mean_Å": 2.96}, "W": {"count": 3, "shortest_Å": 2.52, "mean_Å": 2.75}}, "charge_e": -1.19, "volume_Å³": 19.5, "moment_μB": 0.0}, "jump_Å": 2.49, "neighbours_left_behind": 4, "other_atoms_that_moved_over_1_Å": ["Si 2.4", "Ta 1.4"], "band": [[0.0, 0.0], [0.3, 0.25], [0.6, 0.46], [0.7, 0.54], [0.7, 0.47], [0.5, 0.62], [1.1, 0.84], [1.8], [2.1], [2.4, 0.52], [2.5, 0.36]], "other_bands'_tops_eV": ["1.50", "1.50", "1.50", "1.76 (unfinished)", "2.12 (unfinished)", "2.27 (unfinished)"], "moved_with_spin": false, "rise_in_the_cell's_pressure_from_start_to_top_GPa": -0.02}, "notes_on_the_results": {"doubts": ["The host settled by 0.3 eV around this guest, so its cell is no longer quite the one that other guests met."]}}, {"cell": 3, "doubts": ["Some of these results are doubtful; see the notes after them."], "solution_energy_eV": {"r²SCAN": 0.68, "PBEsol": 0.62, "RPBE": 0.75}, "barrier_eV": {"r²SCAN": 1.58, "PBEsol": 1.57, "RPBE": 1.38}, "top_over_the_element_eV": {"r²SCAN": 2.27, "PBEsol": 2.19, "RPBE": 2.13}, "end_over_start_eV": {"r²SCAN": 0.81, "PBEsol": 0.92, "RPBE": 0.64}, "log10_of_the_hop's_rate_per_s": {"100 °C": {"r²SCAN": -8.5, "PBEsol": -8.3, "RPBE": -5.7, "spread": 2.8}, "400 °C": {"r²SCAN": 1.3, "PBEsol": 1.4, "RPBE": 2.8, "spread": 1.5}}, "host_settled_by_eV": {"r²SCAN": 0.33}, "in_r²SCAN": {"start's_distance_from_the_void_Å": 0.9, "at_the_start": {"neighbours": {"Si": {"count": 3, "shortest_Å": 2.46, "mean_Å": 2.48}, "Ta": {"count": 4, "shortest_Å": 2.6, "mean_Å": 2.89}, "W": {"count": 4, "shortest_Å": 2.63, "mean_Å": 2.93}}, "charge_e": -1.15, "volume_Å³": 19.1, "moment_μB": 0.0, "atoms_near": "Si 0.66 -0.74 2.25; Si 1.00 1.62 1.56; Si 0.58 -1.36 -2.04; Ta -1.83 -0.94 1.59; Ta -0.52 1.15 -2.28; W 2.20 0.83 -1.17; W -1.49 2.05 0.70; Ta 1.37 -2.50 0.41; W -2.14 -1.16 -1.81; W 3.22 -0.29 1.15; Ta 0.63 3.35 -0.65"}, "host_atoms_displaced_over_1_Å_at_the_start": {"Si": 1}, "rise_in_the_cell's_pressure_on_insertion_GPa": 1.47, "estimated_change_at_a_relaxed_volume_eV": {"solution_energy": -0.07, "barrier": -0.07}, "at_the_top": {"neighbours": {"Si": {"count": 3, "shortest_Å": 2.37, "mean_Å": 2.63}, "Ta": {"count": 6, "shortest_Å": 2.53, "mean_Å": 2.99}, "W": {"count": 4, "shortest_Å": 2.84, "mean_Å": 3.05}}, "charge_e": -0.91, "volume_Å³": 19.3, "moment_μB": 0.0, "atoms_near": "Si 0.71 1.03 -2.02; Ta 1.37 -1.68 1.31; Si -0.01 2.28 1.34; Ta -1.22 2.32 -0.93; W -2.64 0.00 -1.05; Ta -2.04 0.43 1.96; Si 0.43 0.41 2.80; W 1.93 2.22 -0.24; Ta -1.79 -2.30 0.48; W 0.70 -2.71 -1.08; Ta 2.93 -0.40 -1.02; W -1.56 -2.03 -2.28"}, "moving_most_across_the_top": "the guest", "at_the_end": {"neighbours": {"Si": {"count": 2, "shortest_Å": 2.33, "mean_Å": 2.66}, "Ta": {"count": 6, "shortest_Å": 2.61, "mean_Å": 2.9}, "W": {"count": 4, "shortest_Å": 2.54, "mean_Å": 2.85}}, "charge_e": -1.15, "volume_Å³": 19.0, "moment_μB": 0.0}, "jump_Å": 2.2, "neighbours_left_behind": 5, "other_atoms_that_moved_over_1_Å": ["Si 1.7", "Si 1.4"], "band": [[0.0, 0.0], [0.3, 0.07], [0.6, 0.11], [0.8, 0.21], [1.1, 0.26], [1.2, 0.34], [1.2, 0.74], [1.3, 1.41], [1.5, 1.56], [2.0, 1.16], [2.2, 0.88]], "other_bands'_tops_eV": ["1.90", "2.00", "2.00", "1.26 (to no well)", "2.25 (unfinished)", "2.34 (unfinished)", "2.76 (unfinished)", "2.84 (unfinished)"], "moved_with_spin": false, "rise_in_the_cell's_pressure_from_start_to_top_GPa": 0.77}, "notes_on_the_results": {"doubts": ["The host settled by 0.3 eV around this guest, so its cell is no longer quite the one that other guests met."]}}], "run_times": ["a search for paths on the learned potential PET-MAD-S 1.6 (101 atoms): 2,723 s on 16 vCPUs (AMD EPYC).", "r²SCAN relaxations and elastic bands in our DFT code, for a guest in a void, 17 runs (101 atoms): 36 to 128 s each on one H100.", "searches for saddles and their ends with a learned potential, and not DFT, 7 runs (101 atoms): 27 to 68 s each on one shared H100.", "searches for lower electronic states, and single points in r²SCAN, PBEsol and RPBE, in our DFT code, 9 runs (100 to 101 atoms): 42 to 135 s each on one H100.", "a search for paths on the learned potential PET-MAD-S 1.6, 2 runs (101 atoms): 2,298 to 2,754 s each on 4 vCPUs (AMD EPYC).", "r²SCAN relaxation of an element's crystal in our DFT code (2 atoms): 13 s on 8 vCPUs (AMD EPYC).", "PBEsol relaxation of an element's crystal in our DFT code (2 atoms): 9 s on 8 vCPUs (AMD EPYC).", "RPBE relaxation of an element's crystal in our DFT code (2 atoms): 10 s on 8 vCPUs (AMD EPYC).", "searches for lower electronic states, and single points in r²SCAN, PBEsol and RPBE, in our DFT code, 2 runs (100 atoms): 38 to 43 s each on one H200."]}